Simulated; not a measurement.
{"formula": "Ti2O(PO4)2·2H2O", "space_group": "P-1", "property": "relaxed structure and formation energy", "method": {"name": "r²SCAN", "program": "dft", "known_error": "On oxides and halides in our tests, it missed measured formation enthalpies by 0.07 eV per atom and volumes by 1% on average. Its competing phases and elements may have used any of our builds. Put on one zero, their energies agreed within 0.13 meV per atom in nine of ten, but about one magnetic run in fifty ended in another state."}, "notes": ["The hull is built from a list of measured and predicted phases of these elements, in the same method. Most of those were relaxed by a learned potential and then loosely by DFT, which in a few left the potential's cell as it was.", "In our tests the cohesive energies of 22 transition metals missed by 0.4 eV per atom on average, and a compound carries its elements' errors in proportion.", "The formation energy leaves out zero-point energy, which matters with so much hydrogen.", "A label such as Ti1 counts that element's sites, in the structure's order.", "Our list of phases has no other structure of this formula, so none was compared.", "In a wide-gap oxide of Ti, V, Nb, Ta, Mo or W, the gap in r²SCAN is typically 0 to 15% below the measured edge of absorption, by our tests."], "values": {"formation_energy_eV_per_atom": -2.295, "energy_above_hull_meV_per_atom": 0, "cohesive_energy_eV_per_atom": 5.28, "band_gap_eV": 3.23, "gap_is_direct": true, "least_direct_gap_eV": 3.23, "density_g_per_cm3": 2.67, "volume_Å3_per_atom": 11.07, "magnetic_order": "none", "dimensions_of_bonding": 3, "is_polar": false, "nearest_neighbours_Å": {"H–O": 0.97, "P–O": 1.52, "Ti–O": 1.77}, "neighbours": {"Ti1": "6 O at 1.77 to 2.23 Å [TiO₆ octahedron, uneven bonds, angles 81 to 101°]", "Ti2": "6 O at 1.92 to 1.98 Å [TiO₆ octahedron]", "H1": "1 O at 0.97 Å, facing 1 O at 2.21 Å (O–H···O 147°)", "H2, H3 and H4": "1 O at 0.97 to 0.98 Å, facing 1 O at 1.79 to 1.97 Å (O–H···O 150 to 172°)", "P1 and P2": "4 O at 1.52 to 1.55 Å", "O1, O2, O3, O5, O8, O9, O10 and O11": "1 P at 1.52 to 1.55 Å and 1 Ti at 1.91 to 1.98 Å (P–O–Ti 134 to 167°)", "O4 and O7": "2 H at 0.97 to 0.98 Å (105 to 112° apart) and 1 Ti at 2.07 to 2.23 Å", "O6": "2 Ti at 1.77 and 1.92 Å (146° apart)"}, "shortest_distances_of_other_pairs_Å": {"Ti–Ti": 3.53}, "lowest_mixture_of_other_formulas": [{"formula": "Ti2O(PO4)2·H2O", "space_group": "P2_1", "share_of_atoms": 0.842, "formation_energy_eV_per_atom": -2.529, "structure_is_from": "the Materials Project"}, {"formula": "H2O", "space_group": "Cmc2_1", "share_of_atoms": 0.158, "formation_energy_eV_per_atom": -1.045, "structure_is_from": "the Materials Project"}], "energy_above_that_mixture_meV_per_atom": 0}, "measured": ["Measured at an unlisted temperature: a = 5.115 Å, b = 8.826 Å, c = 9.663 Å, α = 73.32°, β = 86.17° and γ = 86.33° (European Journal of Solid State Inorganic Chemistry 34, 1237, 1997; COD 1008806). The relaxed volume is 1.0% larger. In the measured cell, the relaxed fractional coordinates put every atom but H within 0.28 Å of its measured place, and every H within 0.41 Å. A measured place of H is often rough, above all where it was found with X-rays, which hardly see H and put it too near the atom that it is bonded to.", "Measured: volume 10.96 Å³/atom (diffraction)."], "structure": {"cell": {"a": 5.166, "b": 8.725, "c": 9.787, "alpha": 73.41, "beta": 85.64, "gamma": 85.23}, "sites": [["Ti", "2i", 0.0541, 0.3721, 0.3058], ["Ti", "2i", 0.2658, 0.7629, 0.1608], ["H", "2i", 0.1462, 0.852, 0.4621], ["H", "2i", 0.2323, 0.6611, 0.9019], ["H", "2i", 0.4174, 0.5481, 0.8246], ["H", "2i", 0.3731, 0.7898, 0.5605], ["P", "2i", 0.2197, 0.172, 0.068], ["P", "2i", 0.2489, 0.3172, 0.6206], ["O", "2i", 0.0414, 0.7777, 1.0017], ["O", "2i", 0.031, 0.2176, 0.7083], ["O", "2i", 0.2031, 0.225, 0.206], ["O", "2i", 0.1883, 0.8224, 0.5616], ["O", "2i", 0.1912, 0.4952, 0.611], ["O", "2i", 0.2416, 0.5354, 0.2131], ["O", "2i", 0.2446, 0.6012, 0.8308], ["O", "2i", 0.2685, 0.2954, 0.4686], ["O", "2i", 0.2763, 0.9918, 0.1049], ["O", "2i", 0.4388, 0.2583, 0.9686], ["O", "2i", 0.4901, 0.7442, 0.3151]], "relaxed_in": "r²SCAN", "before_relaxation": {"source": "a measured one from the Crystallography Open Database", "space_group": "P-1", "cell": {"a": 5.115, "b": 8.826, "c": 9.663, "alpha": 73.32, "beta": 86.17, "gamma": 86.33}, "sites": [["Ti", "2i", 0.056, 0.377, 0.298], ["Ti", "2i", 0.256, 0.764, 0.161], ["H", "2i", 0.171, 0.82, 0.473], ["H", "2i", 0.24, 0.637, 0.929], ["H", "2i", 0.397, 0.511, 0.859], ["H", "2i", 0.4, 0.797, 0.578], ["P", "2i", 0.218, 0.165, 0.069], ["P", "2i", 0.261, 0.323, 0.615], ["O", "2i", 0.049, 0.799, 0.994], ["O", "2i", 0.051, 0.22, 0.711], ["O", "2i", 0.206, 0.236, 0.199], ["O", "2i", 0.206, 0.812, 0.579], ["O", "2i", 0.209, 0.492, 0.616], ["O", "2i", 0.226, 0.547, 0.204], ["O", "2i", 0.239, 0.579, 0.857], ["O", "2i", 0.25, 0.302, 0.464], ["O", "2i", 0.299, 0.994, 0.117], ["O", "2i", 0.434, 0.254, 0.956], ["O", "2i", 0.478, 0.744, 0.331]]}}, "notes_on_the_results": {"notes": ["DFT reaches this structure both by itself and after a learned potential has taken the relaxation's first steps. No distortion of lower symmetry was looked for, except any that an order of spins or orbitals brings, so the crystal may be unstable against one.", "Through its 6 O, Ti1 shares corners with 1 Ti (Ti–O–Ti 146°) and 3 P. Through its 6 O, Ti2 shares corners with 1 Ti (Ti–O–Ti 146°) and 5 P. Through its 4 O, each P shares corners with 4 Ti.", "The formation energy is relative to ω-Ti (lower in r²SCAN than its usual form), H₂ molecules, black P (measured enthalpies usually start from red P or else from white P, which lies higher) and O₂ molecules.", "The relaxed crystal is itself among the listed phases, one from the Materials Project, and the Materials Project or the COD lists a sample in its space group.", "No moments survive from a start with parallel spins.", "The band gap is direct, at the zone-boundary point k = (0, 0.5, 0). Here k is in the reciprocal axes of the conventional cell."]}, "run_times": {"relaxation_and_ground_state": ["The learned potential PET-MAD, first guess at the structure, which DFT may not use (38 atoms): 14 s on 4 vCPUs (Intel Xeon).", "r²SCAN single point, 3 runs (38 atoms): from 13 s (24 k-points, spin-polarised) to 17 s (105 k-points) on 16 vCPUs (AMD EPYC), summing to 44 s.", "r²SCAN relaxation, 2 runs (38 atoms): 16 s (16 k-points, 9 steps) and 18 s (24 k-points, 7 steps) on 16 vCPUs (AMD EPYC).", "r²SCAN single point with band energies, 3 runs (38 atoms, 24 k-points): from 9 s (bands at 15 k-points) to 26 s (bands at 114 k-points) on 16 vCPUs (AMD EPYC), summing to 46 s.", "Together these used 34 vCPU-minutes."]}}